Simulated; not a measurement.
{"formula": "Sr2TaVO6", "space_group": "I4/m", "property": "infrared spectrum", "method": {"name": "r²SCAN+U (U = 1 eV on V), from the harmonic vibrations at Γ and the Born charges, with those charges from Berry phases, and with the electronic permittivity in HSE06", "program": "dft", "known_error": "In our tests of r²SCAN on 200 measured infrared and Raman lines of 41 crystals, half of the frequencies were within 1.6% and nine in ten within 7%, soft ones worst, but no intensity was compared with a measurement; none of those tests was on a magnet."}, "notes": ["In our tests HSE06's electronic permittivity was 5% below the measured one in MnO, and 7 to 25% below PBEsol+U's in four oxides.", "By symmetry, the optical modes are 3Ag + 3Bg + 3Eg, seen in Raman spectra alone; 4Au + 5Eu, seen in infrared spectra alone; and Bu, seen in neither.", "Only a few kinds of bond are examined in naming a mode's motion, so it may also stretch others.", "The magnetic order has less symmetry than the atoms, and the modes are averaged over its domains, so any splitting that it causes is left out.", "The lines are at their harmonic, transverse frequencies. Stability away from Γ wasn't calculated. Intensities are areas, averaged over directions and for a mole of the formula as it's written. A relative one has the largest as 100, and is null where symmetry forbids the line. Brackets give the direction of the field that is absorbed. Only the main shares of the kinetic energy are given.", "The values leave out spin–orbit coupling.", "The remaining notes are on the crystal's structure and ground state.", "In our tests on oxides, the gap in r²SCAN with a U missed measured ones by 0.5 eV on average, and was about as often too wide as too narrow.", "r²SCAN+U can choose the wrong magnetic order, or give one to a crystal that really has none.", "With a U, an order of the d orbitals can distort a crystal far more than it really does."], "caution": "Some of these results are doubtful; see the notes after them.", "values": {"infrared_active_lines": 9, "strongest_line_cm-1": 572, "its_intensity_km_per_mol": 3280, "total_intensity_km_per_mol": 12606, "highest_polar_longitudinal_frequency_cm-1": 779, "lines": [{"frequency_cm-1": 58, "symmetry": "Eg", "relative_intensity": null, "raman_active": true, "kinetic_energy": "O 93%"}, {"frequency_cm-1": 132, "symmetry": "Eu (⊥ c)", "relative_intensity": 19, "raman_active": false, "kinetic_energy": "Sr 65%, Ta 17%"}, {"frequency_cm-1": 138, "symmetry": "Eg", "relative_intensity": null, "raman_active": true, "kinetic_energy": "Sr 93%"}, {"frequency_cm-1": 144, "symmetry": "Bg", "relative_intensity": null, "raman_active": true, "kinetic_energy": "Sr 100%"}, {"frequency_cm-1": 157, "symmetry": "Au (∥ c)", "relative_intensity": 7, "raman_active": false, "kinetic_energy": "Sr 65%, Ta 21%"}, {"frequency_cm-1": 174, "symmetry": "Ag", "relative_intensity": null, "raman_active": true, "kinetic_energy": "O 100%"}, {"frequency_cm-1": 231, "symmetry": "Eu (⊥ c)", "relative_intensity": 92, "raman_active": false, "kinetic_energy": "O 76%, Ta 16%"}, {"frequency_cm-1": 278, "symmetry": "Eu (⊥ c)", "relative_intensity": 37, "raman_active": false, "kinetic_energy": "O 80%, Ta 18%"}, {"frequency_cm-1": 290, "symmetry": "Au (∥ c)", "relative_intensity": 25, "raman_active": false, "kinetic_energy": "Ta 41%, O 40%, V 19%"}, {"frequency_cm-1": 306, "symmetry": "Bu", "relative_intensity": null, "raman_active": false, "kinetic_energy": "O 100%"}, {"frequency_cm-1": 350, "symmetry": "Eu (⊥ c)", "relative_intensity": 28, "raman_active": false, "kinetic_energy": "V 78%"}, {"frequency_cm-1": 363, "symmetry": "Au (∥ c)", "relative_intensity": 32, "raman_active": false, "kinetic_energy": "V 67%, O 33%"}, {"frequency_cm-1": 423, "symmetry": "Eg", "relative_intensity": null, "raman_active": true, "kinetic_energy": "O 100%"}, {"frequency_cm-1": 439, "symmetry": "Bg", "relative_intensity": null, "raman_active": true, "kinetic_energy": "O 100%"}, {"frequency_cm-1": 572, "symmetry": "Eu (⊥ c)", "relative_intensity": 100, "raman_active": false, "kinetic_energy": "O 99%", "motion": "stretches Ta–O and V–O"}, {"frequency_cm-1": 577, "symmetry": "Au (∥ c)", "relative_intensity": 43, "raman_active": false, "kinetic_energy": "O 98%", "motion": "stretches Ta–O and V–O"}, {"frequency_cm-1": 600, "symmetry": "Bg", "relative_intensity": null, "raman_active": true, "kinetic_energy": "O 100%", "motion": "stretches Ta–O and V–O"}, {"frequency_cm-1": 639, "symmetry": "Ag", "relative_intensity": null, "raman_active": true, "kinetic_energy": "O 100%", "motion": "stretches Ta–O and V–O"}, {"frequency_cm-1": 839, "symmetry": "Ag", "relative_intensity": null, "raman_active": true, "kinetic_energy": "O 100%", "motion": "stretches Ta–O and V–O"}]}, "structure": {"cell": {"a": 5.548, "c": 8.092}, "sites": [["Sr", "4d", 0, 0.5, 0.25], ["Ta", "2a", 0, 0, 0], ["V", "2b", 0, 0, 0.5], ["O", "4e", 0, 0, 0.2447], ["O", "8h", 0.2141, 0.286, 0]], "relaxed_in": "r²SCAN+U (U = 1 eV on V)", "starting_structure": "a calculated one from the Open Quantum Materials Database"}, "ground_state": {"method": "r²SCAN+U", "program": "dft", "energy_above_hull_meV_per_atom": 0, "magnetic_order": "antiferromagnetic"}, "notes_on_the_results": {"notes": ["The second strongest line, at 231 cm⁻¹, is 92% as strong as the strongest, so a small error could make them change places.", "The Born charges, as means over directions and each element's atoms, are 2.55 for Sr, 7.23 for Ta, 4.11 for V and −2.74 for O. A line's dipole needn't follow from the mean Born charges, since their principal values run from 3.06 to 4.64 for V and from −4.87 to −1.68 for O.", "The remaining notes are on the crystal's structure and ground state.", "The crystal's relaxation began in space group C2/m with 10 atoms in the primitive cell, and ended within 0.03 Å of the higher symmetry of space group I4/m.", "Against the structure on which the magnetic orders were first compared, the lowest one's relaxation strains the crystal by up to 1.8% and shifts atoms by up to 0.21 Å."]}, "run_times": {"this_property": ["r²SCAN+U finite-difference Γ-point phonons with their ground state (20 atoms, 96 k-points, spin-polarised): 25 min on 16 vCPUs (Intel Xeon).", "r²SCAN+U single point with Berry-phase polarisation, 31 runs (20 atoms, 245 k-points, spin-polarised): 83 s to 4.0 min each on 16 vCPUs (Intel Xeon), summing to 79 min.", "HSE06 single point (20 atoms, 36 k-points, spin-polarised): 48 min on 16 vCPUs (Intel Xeon).", "HSE06 DFPT permittivity and Born charges with their ground state (20 atoms, 36 k-points, further k-points of its own for the field's response, spin-polarised): 18 min on 32 vCPUs (Intel Xeon).", "Together these used 50 vCPU-hours."]}}